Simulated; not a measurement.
{"formula": "Ge2Se3S", "space_group": "Cm", "property": "electric field gradients and quadrupole couplings", "method": {"name": "r²SCAN+rVV10", "program": "dft", "known_error": "In our tests on 74 crystals, 83 quadrupole couplings of various elements lay typically 10% from the measured ones, and within 25% four times in five, though small ones can be far off."}, "notes": ["The gradients are for atoms at rest. Vzz is the tensor's principal value of largest size. A coupling is the size of eQVzz/h, for the isotope's tabulated quadrupole moment Q (Stone, IAEA, INDC(NDS)-0833, 2021). A site's number counts its element's sites in the structure's order.", "The remaining notes are on the crystal's structure and ground state.", "The gap in r²SCAN+rVV10 is typically 20 to 30% too narrow, by our tests."], "values": {"sites": {"Ge": {"Vzz_1e21_V_per_m2": 1.57, "asymmetry": 0.7, "isotope": "73Ge", "quadrupole_coupling_size_MHz": 7.42, "highest_NQR_line_MHz": 1.19}, "Se1": {"Vzz_1e21_V_per_m2": -40.8, "asymmetry": 0.42}, "Se2": {"Vzz_1e21_V_per_m2": -41.1, "asymmetry": 0.44}, "Se3": {"Vzz_1e21_V_per_m2": -41.2, "asymmetry": 0.45}, "S": {"Vzz_1e21_V_per_m2": -16.9, "asymmetry": 0.61, "Vzz_axis": "at 89° to its shortest bond (to Ge)", "isotope": "33S", "quadrupole_coupling_size_MHz": 28.4, "highest_NQR_line_MHz": 15.1}}}, "structure": {"cell": {"a": 10.996, "b": 6.062, "c": 6.195, "beta": 124.56}, "sites": [["Ge", "4b", 0, 0.2476, 0], ["Se", "2a", 0.1345, 0, 0.355], ["Se", "2a", 0.3658, 0, 0.081], ["Se", "2a", 0.6286, 0, 0.9065], ["S", "2a", 0.8752, 0, 0.6771]], "relaxed_in": "r²SCAN+rVV10", "starting_structure": "a calculated one from the Open Quantum Materials Database"}, "ground_state": {"method": "r²SCAN+rVV10", "program": "dft", "energy_above_hull_meV_per_atom": 43, "magnetic_order": "none"}, "notes_on_the_results": {"notes": ["By Löwdin's projections, S's p orbital along the axis of Vzz holds 1.79 electrons, and the two across it 1.35 each on average. These counts move charge from anions to cations, so they compare only between sites with like neighbours, and to about 0.03 electron. They can explain a change of tens of percent in a gradient, but no smaller one."]}, "run_times": {"this_property": ["r²SCAN+rVV10 single point with electric field gradients (6 atoms, 6×6×6 k-mesh): 26 s on 4 vCPUs (Intel Xeon).", "r²SCAN+rVV10 single point (6 atoms, 6×6×6 k-mesh): 32 s on 4 vCPUs (Intel Xeon).", "Together these used 3.9 vCPU-minutes."]}}